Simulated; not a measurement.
{"formula": "VFe2Rh", "space_group": "P4/mmm", "property": "electric field gradients and quadrupole couplings", "method": {"name": "r²SCAN", "program": "dft", "known_error": "In our tests on 74 crystals, none a known magnet or with a U, 83 quadrupole couplings lay typically 10% from the measured ones, but small ones can be far off, and in four salts with nearly degenerate d orbitals Fe's Mössbauer splittings were mostly 1.6 to 3 times too large."}, "notes": ["The gradients are for atoms at rest. Vzz is the tensor's principal value of largest size. A coupling is the size of eQVzz/h, for the isotope's tabulated quadrupole moment Q (Stone, IAEA, INDC(NDS)-0833, 2021).", "The gradients are those of the magnetic state, whose order, uneven filling of the orbitals or slight distortion can give a site a gradient or an asymmetry that the structure's symmetry forbids. Where it makes a site's atoms differ, the largest is given. An NQR line leaves out the hyperfine field of that order, which would split it.", "The remaining notes are on the crystal's structure and ground state.", "r²SCAN puts the magnetic metals Cr, Fe and Co too low in energy beside many of their compounds, so one that has been made can seem unstable, most of all where that element is among its competing phases.", "r²SCAN can give a metal moments that are too large, or that the real one lacks, and can choose the wrong order."], "caution": "Some of these results are doubtful; see the notes after them.", "values": {"sites": {"V": {"Vzz_1e21_V_per_m2": 0.55, "asymmetry": 0.0, "Vzz_axis": "along c", "isotope": "51V", "quadrupole_coupling_size_MHz": 0.69, "highest_NQR_line_MHz": 0.148}, "Fe": {"Vzz_1e21_V_per_m2": -0.93, "asymmetry": 0.18}, "Rh": {"Vzz_1e21_V_per_m2": -4.86, "asymmetry": 0.0}}}, "structure": {"cell": {"a": 3.703, "c": 3.742}, "sites": [["V", "1a", 0, 0, 0], ["Fe", "2e", 0, 0.5, 0.5], ["Rh", "1c", 0.5, 0.5, 0]], "relaxed_in": "r²SCAN", "starting_structure": "a calculated one from the Alexandria database"}, "ground_state": {"method": "r²SCAN", "program": "dft", "energy_above_hull_meV_per_atom": 60, "magnetic_order": "ferrimagnetic"}, "notes_on_the_results": {"notes": ["By Löwdin's projections, V's d orbitals hold 3.88 electrons, and dxy + dx²−y² − (dxz + dyz)/2 − dz² is −0.05, with z along the axis of Vzz. These counts move charge from anions to cations, so they compare only between sites with like neighbours, and to about 0.03 electron. A positive imbalance makes Vzz more positive, but uneven p orbitals, which aren't counted, often outweigh it.", "At Fe and Rh, a coarser mesh of k-points may change the gradient by up to a quarter, or by 0.04 × 10²¹ V/m² where it is small."]}, "run_times": {"this_property": ["r²SCAN single point with electric field gradients, 2 runs (4 atoms, spin-polarised): 40 s (7,260 k-points) and 86 s (18,900 k-points) on 16 vCPUs (AMD EPYC).", "r²SCAN single point (4 atoms, 3,888 k-points, spin-polarised): 80 s on 4 vCPUs (AMD EPYC).", "Together these used 39 vCPU-minutes."]}}